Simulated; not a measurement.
{"formula": "Sc4Rh2AgIn", "space_group": "R-3m", "property": "relaxed structure and formation energy", "method": {"name": "r²SCAN", "program": "dft", "known_error": "On alloys and other crystals with few anions or none in our tests, it missed measured formation enthalpies by 0.05 eV per atom and volumes by 1.5% on average. Its competing phases and elements may have used any of our builds. Put on one zero, their energies agreed within 0.13 meV per atom in nine of ten, but about one magnetic run in fifty ended in another state."}, "notes": ["A learned potential took the relaxation's first steps, and DFT finished it. No distortion of lower symmetry was looked for, except any that an order of spins or orbitals brings, so the crystal may be unstable against one.", "The hull is built from a list of measured and predicted phases of these elements, in the same method. Most of those were relaxed by a learned potential and then loosely by DFT, which in a few left the potential's cell as it was.", "In our tests the cohesive energies of 22 transition metals missed by 0.4 eV per atom on average, and a compound carries its elements' errors in proportion.", "The states at the Fermi level are averaged over about 0.1 eV.", "A label such as Sc1 counts that element's sites, in the structure's order.", "The formation energy is relative to hcp Sc (ferromagnetic in r²SCAN, unlike the real metal; the moments lower that metal by about 40 meV per Sc atom), fcc Rh, fcc Ag and tetragonal In.", "Our list of phases has no other structure of this formula, so none was compared."], "structure": {"cell": {"a": 4.729, "c": 23.216}, "sites": [["Sc", "6c", 0, 0, 0.1214], ["Sc", "6c", 0, 0, 0.372], ["Rh", "6c", 0, 0, 0.2488], ["Ag", "3a", 0, 0, 0], ["In", "3b", 0, 0, 0.5]], "relaxed_in": "r²SCAN", "before_relaxation": {"source": "a calculated one from the Alexandria database", "space_group": "R-3m", "cell": {"a": 4.751, "c": 23.335}, "sites": [["Sc", "6c", 0, 0, 0.1216], ["Sc", "6c", 0, 0, 0.3722], ["Rh", "6c", 0, 0, 0.249], ["Ag", "3a", 0, 0, 0], ["In", "3b", 0, 0, 0.5]]}}, "values": {"formation_energy_eV_per_atom": -0.656, "energy_above_hull_meV_per_atom": 95, "cohesive_energy_eV_per_atom": 4.69, "band_gap_eV": 0.0, "states_at_fermi_level_per_eV_per_atom": 0.54, "unenhanced_sommerfeld_coefficient_mJ_per_K2_per_mol_of_atoms": 1.28, "density_g_per_cm3": 6.74, "volume_Å3_per_atom": 18.74, "magnetic_order": "none", "dimensions_of_bonding": 3, "is_polar": false, "nearest_neighbours_Å": {"Sc–Ag": 2.82, "Sc–Rh": 2.86, "Sc–In": 2.93}, "neighbours": {"Sc1": "1 Ag at 2.82 Å, 4 Rh (3 at 2.86 and 1 at 2.96 Å), 3 In at 2.93 Å and 6 Sc (3 at 3.34 and 3 at 3.44 Å)", "Sc2": "4 Rh (1 at 2.86 and 3 at 2.93 Å), 3 Ag at 2.87 Å, 1 In at 2.97 Å and 6 Sc (3 at 3.27 and 3 at 3.34 Å)", "Rh": "8 Sc (4 at 2.86, 3 at 2.93 and 1 at 2.96 Å), 3 In at 3.33 Å and 3 Ag at 3.36 Å", "Ag": "8 Sc (2 at 2.82 and 6 at 2.87 Å) and 6 Rh at 3.36 Å", "In": "8 Sc (6 at 2.93 and 2 at 2.97 Å) and 6 Rh at 3.33 Å"}, "lowest_mixture_of_other_formulas": [{"formula": "ScRh", "space_group": "Pm-3m", "share_of_atoms": 0.455, "formation_energy_eV_per_atom": -1.075, "structure_is_from": "the Materials Project"}, {"formula": "Sc2In", "space_group": "P6_3/mmc", "share_of_atoms": 0.222, "formation_energy_eV_per_atom": -0.477, "structure_is_from": "the Materials Project"}, {"formula": "ScAg2", "space_group": "I4/mmm", "share_of_atoms": 0.188, "formation_energy_eV_per_atom": -0.292, "structure_is_from": "the Materials Project"}, {"formula": "Sc11Rh4In9", "space_group": "Cmmm", "share_of_atoms": 0.136, "formation_energy_eV_per_atom": -0.753, "structure_is_from": "Alexandria"}], "energy_above_that_mixture_meV_per_atom": 95}, "notes_on_the_results": {"notes": ["No lower state came from starting with parallel or opposed spins."]}, "run_times": {"relaxation_and_ground_state": ["The learned potential PET-MAD, first guess at the structure, which DFT may not use (8 atoms): 10 s on 4 vCPUs (AMD EPYC).", "r²SCAN single point, 9 runs: from 14 s (8 atoms, 256 k-points, light settings) to 69 s (16 atoms, 128 k-points, spin-polarised, light settings) on 4 vCPUs (Intel Xeon), summing to 5.5 min.", "r²SCAN single point, 2 runs (16 atoms, 128 k-points, spin-polarised, light settings): 31 to 32 s each on 16 vCPUs (Intel Xeon).", "r²SCAN relaxation (8 atoms, 256 k-points, 5 steps): 43 s on 4 vCPUs (Intel Xeon).", "r²SCAN single point with band energies (8 atoms, 338 k-points, bands at 154 k-points): 12 s on 16 vCPUs (Intel Xeon).", "Together these used 45 vCPU-minutes."]}}